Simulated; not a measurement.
{"formula": "Y4Al4O11", "space_group": "P1", "property": "refractive index and optical absorption", "method": {"name": "r²SCAN by independent particles, moved to HSE06's gap, without excitons, local fields, phonons or spin–orbit coupling", "program": "dft", "known_error": "In our tests on 54 crystals with direct gaps over 1.2 eV, it missed the refractive index measured below the gap by 3% on average, while Abbe numbers were about a quarter too high, and absorption near the edge was often only half the measured."}, "notes": ["The onsets share the error of HSE06's gap. In our tests on 150 semiconductors to which it gave 1 to 4 eV, HSE06 missed the measured gap by 0.3 eV on average, and was up to about 1 eV too narrow in ionic ones.", "Coordinates of k are in the reciprocal axes of the conventional cell.", "The remaining notes are on the crystal's structure and ground state.", "The gap in r²SCAN is typically 20 to 30% too narrow, by our tests."], "values": {"refractive_index_at_long_wavelengths": 2.11, "electronic_permittivity": 4.44, "refractive_index_at_589_nm": 2.21, "refractive_index_at_589_nm_by_polarisation": {"at 27° from c": 2.13, "at 36° from b": 2.2, "at 45° from a": 2.31}, "birefringence_at_long_wavelengths": 0.107, "birefringence_at_589_nm": 0.18, "abbe_number": 11, "onset_of_direct_absorption_at_1_per_μm_eV": 3.01, "onset_above_band_gap_eV": 0.24, "onset_of_direct_absorption_at_10_per_μm_eV": 3.15, "direct_absorption_at_589_nm_per_μm": 0, "efficiency_of_an_ideal_solar_cell_0.5_μm_thick_by_direct_absorption_percent": 4.1}, "structure": {"cell": {"a": 5.183, "b": 5.309, "c": 7.375, "alpha": 89.96, "beta": 89.92, "gamma": 89.84}, "sites": [["Y", "1a", 0, 0, 0], ["Y", "1a", 0.0222, 0.1017, 0.5], ["Y", "1a", 0.4956, 0.6001, 0.5039], ["Y", "1a", 0.5221, 0.4998, 0.0019], ["Al", "1a", 0.0102, 0.5513, 0.2509], ["Al", "1a", 0.0111, 0.5493, 0.7503], ["Al", "1a", 0.5112, 0.0492, 0.751], ["Al", "1a", 0.5113, 0.0505, 0.2516], ["O", "1a", 0.0941, 0.5709, 0.0002], ["O", "1a", 0.2194, 0.8424, 0.294], ["O", "1a", 0.2186, 0.8432, 0.707], ["O", "1a", 0.3032, 0.3432, 0.2966], ["O", "1a", 0.4267, 0.0738, 0], ["O", "1a", 0.5908, 0.0321, 0.5018], ["O", "1a", 0.7177, 0.7579, 0.7944], ["O", "1a", 0.7194, 0.7603, 0.2058], ["O", "1a", 0.8018, 0.2588, 0.7934], ["O", "1a", 0.8037, 0.2583, 0.2066], ["O", "1a", 0.9266, 0.531, 0.5004]], "relaxed_in": "r²SCAN", "starting_structure": "a calculated one from the Open Quantum Materials Database"}, "ground_state": {"method": "r²SCAN", "program": "dft", "energy_above_hull_meV_per_atom": 82, "magnetic_order": "none"}, "notes_on_the_results": {"notes": ["Every transition is moved up by 0.55 eV, which makes the least direct gap 3.01 eV, as in HSE06. The band gap in HSE06 is 2.77 eV, and without phonons nothing is absorbed between the two.", "The transition across r²SCAN's least direct gap, at the zone-boundary point k = (0.5, 0.5, 0.5), is allowed: its Kane energy 2|p|²/m is 1.41 eV, as a mean over polarisations.", "Some polarisation reaches 1 per μm at 3.01 eV, and at 3.46 eV all of them do, a spread of 0.45 eV. The first polarisation lies at 43° from a and the last at 23° from c, 82° apart.", "Up to 10 eV, the mean ε₂, smoothed, has peaks of 4.4 at 3.8 eV and 1.3 at 5.6 eV.", "Sunlight (AM1.5G) offers 3.4 mA/cm² above the band gap of 2.77 eV, of which a film 500 nm thick on a mirror, with no reflection at its front, absorbs 1.8 by direct transitions. With only the radiative loss of a perfect absorber with that gap, a film's efficiency would be 4.1%."]}, "run_times": {"this_property": ["HSE06 single point with band energies (19 atoms, 48 k-points, bands at 7 k-points): 87 s on 16 vCPUs (Intel Xeon).", "r²SCAN single point with independent-particle optics, 2 runs (19 atoms, 90 k-points): 14 s (1 k-point for the optics, 46 empty bands) and 2.8 min (69 empty bands) on 16 vCPUs (AMD EPYC).", "Together these used 71 vCPU-minutes."]}}